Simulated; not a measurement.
{"formula": "Sr2PdSb3", "space_group": "Pmm2", "property": "orbital make-up of the electronic states", "method": {"name": "r²SCAN+rVV10, with Löwdin's projections of the states", "program": "our DFT code", "known_error": "In our tests on 61 crystals, our DFT code and VASP agreed within 0.05 eV on a centre and 1 point on a share nine times in ten, but another choice of orbitals often changes a share by 10 to 60% of itself, and typically moves a centre by 0.1 eV, or by 0.3 for an early metal's d and 0.7 for a metal's p."}, "notes": ["Our DFT code projects the states on free atoms' orbitals, made orthogonal by Löwdin's method, and our own script averages over energy, so counts and shares are approximate.", "A shell's centre is the mean energy of the middle 80% of its filled states, over all its element's atoms, and its marks are the means around their 10% and 90% points. Its count includes its share of the bonds, so a formally empty shell has one too.", "Energies are from the Fermi level, and states are counted down to −12 eV, or −17 for Sb 5s and Sb 5p. A shell may have gaps between its marks, so its centre is a mean and needn't be a level. Weight in a distant band can pull a mark far out, and the centre too.", "Densities of states are of both spins, and are converged to about 5%, except beside narrow peaks and in dips. Those at the Fermi level are averaged over about 0.1 eV, so beside a steep edge they take in its tail.", "The rest of the states lies in shells that aren't named, such as most elements' outer s, or in no orbital, as between the atoms. Most metals' empty p shells aren't projected on, so their neighbours' counts and shares take in part of that weight.", "The empty d shell of Sr is projected on for the shares, and not for the counts.", "The d shell of Sr is wide enough to take in part of the neighbours' states, so its weight at the Fermi level can be too high.", "These states are calculated without spin–orbit coupling, which would split Sb 5p."], "structure": {"cell": {"a": 4.484, "b": 4.768, "c": 8.426}, "sites": [["Sr", "1a", 0, 0, 0], ["Sr", "1b", 0, 0.5, 0.4864], ["Pd", "1c", 0.5, 0, 0.308], ["Sb", "1c", 0.5, 0, 0.6152], ["Sb", "1d", 0.5, 0.5, 0.1859], ["Sb", "1d", 0.5, 0.5, 0.82]], "relaxed_in": "r²SCAN+rVV10", "starting_structure": "a calculated one from the Alexandria database"}, "values": {"filled_shells": {"Pd 4d": {"electrons_per_atom": 9.5, "centre_eV": -2.92, "lower_mark_eV": -4.2, "upper_mark_eV": -1.6}, "Sb 5s": {"electrons_per_atom": 1.8, "centre_eV": -9.23, "lower_mark_eV": -11.0, "upper_mark_eV": -4.0}, "Sb 5p": {"electrons_per_atom": 3.9, "centre_eV": -2.63, "lower_mark_eV": -5.3, "upper_mark_eV": -0.5}}, "states_at_the_fermi_level_per_eV_per_atom": 0.32, "mean_states_per_eV_per_atom_in_ranges_from_the_fermi_level": {"−1.5 to 0 eV": 0.57, "−0.3 to 0 eV": 0.52, "0 to 0.3 eV": 0.25, "0 to 1.5 eV": 0.38}, "shares_at_the_fermi_level_percent": {"Sb 5p": 58, "Sr 4d": 17, "Sb 5s": 10, "Pd 4d": 8, "the rest": 6}, "states_at_the_fermi_level_per_eV_per_atom_of_its_element": {"Sr 4d": 0.16, "Pd 4d": 0.16, "Sb 5s": 0.065, "Sb 5p": 0.37}}, "ground_state": {"method": "r²SCAN+rVV10", "program": "our DFT code", "energy_above_hull_meV_per_atom": 120, "magnetic_order": "none"}, "notes_on_the_results": {"notes": ["Within 1.5 eV of the Fermi level the density of states, per eV and atom and averaged over about 0.1 eV, is highest (0.71) at −0.65 eV. Within 1.5 eV of the Fermi level it is lowest (0.22) at +0.40 eV."]}, "run_times": {"this_property": ["Our DFT code, r²SCAN+rVV10 single point with density of states, 2 runs (6 atoms, 320 k-points, 1,680-point k-mesh for the density of states): 57 to 77 s each on 16 vCPUs (Intel Xeon).", "Of these, the runs added for the analysis of the shells (methods run: r²SCAN+rVV10) used 21 vCPU-minutes.", "Of these, the runs added for the analysis of the Fermi level (methods run: r²SCAN+rVV10) used 15 vCPU-minutes.", "A calculation may also rest on runs that weren't added for it."]}}